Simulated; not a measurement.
{"formula": "InSb3S6", "space_group": "P2_1/m", "property": "Seebeck coefficient against doping and temperature", "of": {"carriers": "electrons"}, "method": {"name": "Boltzmann equation at a constant relaxation time, on r²SCAN's bands with spin–orbit coupling and without rVV10", "program": "The DFT code and BoltzTraP2 26.3.1", "known_error": "In our only tests with gaps over 1 eV in r²SCAN, on three oxides and TiCoSb, whose gaps reach 2.2 eV, it fell short of all 14 measured coefficients, typically by a third. Our checks add no k-points between the lines that a note describes, so a value can occasionally be off by several times what they show, above all where many bands cross near an edge, as in a supercell."}, "notes": ["Each mass is that of one parabolic band with as many electrons and the same conductivity or Seebeck coefficient.", "While one sign of carrier conducts, the coefficient depends on how the relaxation time changes with energy, and not on its length. The second set of values has scattering in proportion to the density of states, which in doped crystals missed measurements by more, nearly always falling short, and sometimes had the wrong sign.", "Doping only moves the Fermi level in the static crystal's bands, which is crude at 10²¹ per cm³. Phonon drag and polarons are left out, and whether the crystal can be so doped or so heated isn't calculated.", "The remaining notes are on the crystal's structure and ground state.", "The gap in r²SCAN+rVV10 is typically 20 to 30% too narrow, by our tests."], "caution": "Some of these results are doubtful; see the notes after them.", "structure": {"cell": {"a": 12.281, "b": 3.746, "c": 12.401, "beta": 104.09}, "sites": [["In", "2e", 0.055, 0.25, 0.2737], ["Sb", "2e", 0.2428, 0.25, 0.5917], ["Sb", "2e", 0.5589, 0.25, 0.1437], ["Sb", "2e", 0.8386, 0.25, 0.9449], ["S", "2e", 0.0228, 0.25, 0.8869], ["S", "2e", 0.2344, 0.25, 0.1989], ["S", "2e", 0.2786, 0.25, 0.8033], ["S", "2e", 0.5981, 0.25, 0.9575], ["S", "2e", 0.6254, 0.25, 0.4225], ["S", "2e", 0.9477, 0.25, 0.5994]], "relaxed_in": "r²SCAN+rVV10", "starting_structure": "a calculated one from the Alexandria database"}, "values": {"net_doping_per_cm3": [1e+18, 1e+19, 1e+20, 1e+21], "seebeck_coefficient_microvolt_per_K": {"300 K": [-543, -345, -146, -43], "600 K": [-591, -392, -192, -71], "900 K": [-626, -433, -236, -94]}, "seebeck_coefficient_with_scattering_by_density_of_states_microvolt_per_K": {"300 K": [-550, -355, -172, 42], "600 K": [-599, -400, -196, 32], "900 K": [-610, -412, -208, 7]}, "seebeck_coefficient_by_axis_microvolt_per_K": {"best conducting": {"300 K": [-548, -350, -149, -37], "600 K": [-592, -393, -191, -61], "900 K": [-624, -429, -231, -83]}, "second": {"300 K": [-472, -274, -76, -84], "600 K": [-573, -377, -204, -131], "900 K": [-676, -495, -318, -156]}, "third": {"300 K": [-486, -286, -78, -83], "600 K": [-601, -405, -241, -137], "900 K": [-661, -553, -372, -185]}}, "conductivity_over_relaxation_time_1e18_per_ohm_m_s": {"300 K": [0.041, 0.41, 4.0, 31], "600 K": [0.038, 0.38, 3.7, 29], "900 K": [0.036, 0.35, 3.5, 27]}, "conductivity_over_relaxation_time_by_axis_1e18_per_ohm_m_s": {"best conducting": {"300 K": [0.11, 1.1, 11, 80], "600 K": [0.11, 1.1, 11, 75], "900 K": [0.1, 1.0, 9.8, 69]}, "second": {"300 K": [0.0072, 0.069, 0.44, 9.3], "600 K": [0.0044, 0.043, 0.37, 8.7], "900 K": [0.0046, 0.045, 0.45, 7.9]}, "third": {"300 K": [0.0015, 0.015, 0.1, 2.9], "600 K": [0.001, 0.01, 0.089, 2.8], "900 K": [0.0014, 0.013, 0.14, 2.8]}}, "undoped_seebeck_coefficient_microvolt_per_K": {"600 K": -425, "900 K": -318}, "undoped_seebeck_coefficient_with_scattering_by_density_of_states_microvolt_per_K": {"600 K": -958, "900 K": -675}, "undoped_seebeck_coefficient_by_axis_microvolt_per_K": {"best conducting": {"600 K": -664, "900 K": -455}, "second": {"600 K": 1004, "900 K": 601}, "third": {"600 K": 329, "900 K": 177}}, "undoped_conductivity_over_relaxation_time_1e18_per_ohm_m_s": {"600 K": 3.7e-05, "900 K": 0.004}, "undoped_conductivity_over_relaxation_time_by_axis_1e18_per_ohm_m_s": {"best conducting": {"600 K": 9.4e-05, "900 K": 0.01}, "second": {"600 K": 1.3e-05, "900 K": 0.0012}, "third": {"600 K": 5.5e-06, "900 K": 0.00062}}, "undoped_carriers_of_each_sign_per_cm3": {"600 K": 670000000000000.0, "900 K": 7.9e+16}, "fermi_level_above_the_conduction_band_bottom_eV": {"300 K": [-0.1, -0.04, 0.03, 0.32], "600 K": [-0.25, -0.13, 0.0, 0.3], "900 K": [-0.41, -0.23, -0.04, 0.27]}, "conductivity_mass_in_electron_masses": {"300 K": [0.69, 0.69, 0.71, 0.92], "600 K": [0.74, 0.74, 0.75, 0.97], "900 K": [0.79, 0.8, 0.82, 1.1]}, "seebeck_mass_in_electron_masses": {"300 K": [1.5, 1.5, 1.3, 1.4], "600 K": [1.1, 1.1, 0.97, 1.2], "900 K": [0.97, 0.97, 0.94, 1.1]}, "highest_power_factor_over_relaxation_time_1e10_W_per_m_K2_s": {"300 K": 8.8, "600 K": 15, "900 K": 24}, "doping_at_that_power_factor_per_cm3": {"300 K": 7e+19, "600 K": 1e+21, "900 K": 1e+21}, "seebeck_coefficient_at_that_power_factor_microvolt_per_K": {"300 K": -180, "600 K": -71, "900 K": -96}, "with_a_coefficient_of_at_least_100_microvolt_per_K": {"highest_power_factor_over_relaxation_time_1e10_W_per_m_K2_s": {"600 K": 14, "900 K": 23}, "doping_at_that_power_factor_per_cm3": {"600 K": 1e+20, "900 K": 8e+20}, "seebeck_coefficient_at_that_power_factor_microvolt_per_K": {"600 K": -182, "900 K": -101}}, "gap_of_these_bands_eV": 1.31}, "ground_state": {"method": "r²SCAN+rVV10", "program": "dft", "energy_above_hull_meV_per_atom": 104, "magnetic_order": "none"}, "notes_on_the_results": {"notes": ["The bands have a gap of 1.31 eV, against a gap of 1.34 eV without spin–orbit coupling.", "The sums count the calculated bands' states within 1.2 eV of the band edges, with BoltzTraP2's limit on the Fermi function's argument (fd._FD_XMAX) set to 60. For the second set, our script finds the mean squared velocity at each energy in bins of 0.005 meV, on up to eight randomly shifted k-meshes.", "BoltzTraP2 interpolated the bands from 884 k-points that symmetry leaves distinct, and misses further points near the edges by about 1 meV. The crystal's lattice planes lie up to 12.0 Å apart, so each k-point near a band edge was put on a line of 16 across the zone, at right angles to those planes. As a check, the sums were repeated with lines of half as many, and with a Fourier series that is smoother from one line to the next, each time with other random shifts. That changes the given tables of Seebeck coefficients and conductivities by 4% or less, with a coefficient's size taken as at least 86 μV/K and at most 500.", "The undoped values hang on the gap, and the coefficient above all on the assumption that electrons and holes have the same relaxation time. At 600 and 900 K they hold only for a perfect crystal, since a real one's defects can outnumber so few carriers. At 300 K so few carriers cross the gap that they aren't given.", "The values without an axis are for grains of all orientations side by side. In so low a symmetry the axes are the conductivity's principal ones, which are found anew at each doping and temperature. It can conduct under 5% as well along the second and along the third as it does at best, so the coefficient there is of little use, and a few carriers of the other sign can set it.", "The highest power factor is sought among the dopings of 10¹⁷ to 10²¹ per cm³ that give the coefficient the carriers' own sign, and leave the Fermi level within 0.5 eV of the gap. At 600 K it is still rising at one of those limits. At 600 and 900 K its coefficient is under 100 μV/K in size, so the carriers' own conduction of heat would leave a poor thermoelectric."]}, "run_times": {"this_property": ["r²SCAN single point (20 atoms, 18 k-points): 16 s on 4 vCPUs (AMD EPYC).", "r²SCAN single point (20 atoms, 72 k-points): 11 s on 16 vCPUs (AMD EPYC).", "r²SCAN single point with band energies, 3 runs (20 atoms, 18 k-points): from 10 s (bands at 26 k-points) to 15 s (bands at 73 k-points) on 16 vCPUs (AMD EPYC), summing to 38 s.", "r²SCAN+SOC single point with band energies, 3 runs (20 atoms, 18 k-points): from 31 s (bands at 25 k-points) to 2.0 min (bands at 130 k-points) on 16 vCPUs (AMD EPYC), summing to 4.2 min.", "r²SCAN+SOC single point with band energies, 4 runs (20 atoms, 18 k-points): from 98 s to 5.1 min (both of those: bands at 166 k-points) on 16 vCPUs (Intel Xeon), summing to 13 min.", "BoltzTraP2, band interpolation and Boltzmann transport, 3 runs (20 atoms, 16 bands): from 16 s (448 irreducible k-points) to 24 s (884 irreducible k-points) on 4 vCPUs (AMD EPYC), summing to 63 s.", "Together these used 5.0 vCPU-hours."]}}